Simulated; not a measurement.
{"fragment": "CCHCHCH(C)O", "formula": "C5H3O", "face": "Ir(211)", "about": "Part of a network of reactions for the thermal atomic layer deposition of Ir on itself. The slab was cut from the crystal at rev-vdW-DF2's lattice (a = 3.859 Å), and is 8.5 Å thick, with its lowest 50% of atoms held. It has (111) terraces three atoms wide, between (100) steps. In rev-vdW-DF2's tests of this slab with Cl, CO and an adatom, a finer k-mesh than the energies' moved an energy of adsorption by up to 0.008 eV (0.4%), a wider cell (where the site was the same) by 0.009 eV (0.5%), and more held layers by 0.02 eV (1.2%), where the percentages are of those energies' mean size.", "method": "Plane-wave PAW DFT. rev-vdW-DF2 made the structures and vibrations, from starts that learned potentials proposed, and r²SCAN+rVV10, optB88-vdW and RPBE are single points on those structures. optB88-vdW is close kin to rev-vdW-DF2, so their agreement shows little, and RPBE has no dispersion, so it binds large fragments too weakly. A star marks what is adsorbed. Each fragment is alone in its cell on a clean face, where a film that grows is crowded and rough. Energies are electronic, with no zero-point energy unless they say so. The slab is Ir72, with its lowest 36 atoms held, in a cell of 1.09 nm² by 25 Å, with a dipole correction. Its k-mesh is 2×2 shifted for structures and 3×3 shifted for energies, which are extrapolated from a Gaussian smearing of 0.2 eV. Each energy had a search for lower electronic states. rev-vdW-DF2's also tested for a magnet, and the other methods have spin only where it found one. Free molecules and solids were relaxed in rev-vdW-DF2 too, in cells and meshes of their own, and each method has one cutoff for them and the slab. Atoms count as bonded within 1.22 times the sum of their covalent radii plus 0.1 Å, and hollows of different stacking aren't told apart. Wavenumbers are with the slab held still, so by the reduced mass the stretch of a bond to one of its atoms is too low, by up to about half where that atom is much the lighter.", "search": "The learned potential PET-MAD relaxed 112 starts, which were made by docking it at random sites. It then tried 96 changes to the lowest. Another learned potential relaxed 144 more starts. DFT relaxed 5 of the proposed structures.", "known_errors": ["Against 9 binding energies of H, O and small molecules on Ru, Rh and Ir, derived from measurements, the mean absolute error was 0.33 eV (29% of the mean size) in rev-vdW-DF2, 0.49 (43%) in r²SCAN+rVV10, 0.33 (29%) in optB88-vdW and 0.29 (25%) in RPBE. In rev-vdW-DF2, all of them were too strong. RPBE's error is mostly that of NH₃ and two alkanes, which it binds too weakly or not at all. In rev-vdW-DF2, 7 differences between them of over 0.2 eV (0.61 on average) were 25% off, and 100% had the right sign. So rev-vdW-DF2 missed our pass mark (0.2 eV and 25%, with differences under 50% off and 85% right in sign). Trends between faces are barely tested. No measured case had a halogen, a precursor or a large ligand, or was on Mo or a compound.", "A random 75 early fragments were searched again, about three times as hard and from another seed. In rev-vdW-DF2 that found a state over 0.1 eV lower (3% of a mean formation energy) in 6 of them, by at most 0.8 eV. The larger ones among them had had about 50 to 65 starts on PET-MAD, where later ones have 112."], "first_starts_that_became_something_else_on_PET-MAD": {"CCHCHC(C)O* + H*": 8, "CCHCHCHCO*": 5, "cyclo[CCH(CHCHC)O]*": 5, "CCHCHCCHO*": 4, "others": 14}, "formation_energy_eV": {"reaction": "5 CH4(g) + H2O(g) → CCHCHCH(C)O* + 9.5 H2(g)", "rev-vdW-DF2": 4.83, "r²SCAN+rVV10": 5.25, "optB88-vdW": 5.06, "RPBE": 7.13, "range": "2.30 eV, 41% of their mean size (0.42 eV without RPBE)", "signs": "agree"}, "in_rev-vdW-DF2": {"bonded": "C to 3 Ir (×2); C to 1 Ir; O to 1 Ir", "bonds_to_the_slab_Å": {"C1–Ir(s)": [2.03, 2.04, 2.05], "C4–Ir(s)": [2.1], "C8–Ir(s)": [1.98, 2.03, 2.06], "O9–Ir(s)": [1.97]}, "own_bonds_Å": {"C1–C2": 1.45, "C2–H3": 1.1, "C2–C4": 1.47, "C4–H5": 1.1, "C4–C6": 1.55, "C6–H7": 1.11, "C6–C8": 1.52, "C6–O9": 1.43}, "bader_charge_e": -1.06, "bader_charges_e": {"C1": -0.35, "C2": -0.08, "H3": 0.08, "C4": -0.1, "H5": 0.05, "C6": 0.54, "H7": 0.05, "C8": -0.36, "O9": -0.89}, "work_function_eV": {"clean": 5.53, "with_it": 5.12}, "d_band_centre_of_the_bonded_atoms_when_clean_eV": -2.15, "largest_move_of_a_slab_atom_Å": 0.16, "wavenumbers_cm-1": "181 258 266 383 436 442 463 480 492 497 563 644 719 760 865 912 947 1017 1066 1124 1165 1225 1269 1292 2881 2984 2997", "poses_and_their_eV_above_it_on_the_structures_mesh": [["C to 3 Ir (×2); C to 1 Ir; O to 1 Ir", 0.0], ["C to 4 Ir; C to 3 Ir; O to 2 Ir", 0.2], ["C to 2 Ir; C to 3 Ir; O to 2 Ir", 0.23], ["C to 3 Ir (×2); O to 2 Ir", 0.34], ["C to 3 Ir (×2); C to 1 Ir (×2); O to 1 Ir", 0.53]], "structure_Å": "C1 0.00 0.00 0.14; C2 -0.46 -0.75 1.29; H3 -1.09 -0.24 2.04; C4 0.21 -2.00 1.66; H5 -0.14 -2.43 2.61; C6 1.74 -2.20 1.52; H7 2.28 -1.68 2.34; C8 2.24 -1.71 0.17; O9 2.03 -3.59 1.66; Ir(s) 0.89 -1.16 -1.30; Ir(s) -1.25 0.61 -1.35; Ir(s) 1.21 1.47 -0.57; Ir(s) -0.65 -3.01 0.03; Ir(s) 3.02 -2.89 -1.30; Ir(s) 3.40 -0.29 -0.59; Ir(s) 1.54 -4.66 0.08"}, "run_times": ["a search for a fragment's poses with the learned potential PET-MAD (81 atoms): 969 s on 16 vCPUs (Intel Xeon).", "relaxations with a learned potential, and not DFT (81 atoms): 18 s on one shared H100.", "rev-vdW-DF2 relaxation of a slab, 6 runs (72 to 81 atoms): 37 to 220 s each on 16 vCPUs (AMD EPYC, Intel Xeon).", "rev-vdW-DF2 single point on a slab, with a search for lower electronic states, 3 runs (72 to 81 atoms): 23 to 425 s each on 16 vCPUs (AMD EPYC).", "r²SCAN+rVV10 single point on a slab, with a search for lower electronic states, 2 runs (72 to 81 atoms): 120 to 404 s each on 16 vCPUs (AMD EPYC, Intel Xeon).", "optB88-vdW single point on a slab, with a search for lower electronic states, 2 runs (72 to 81 atoms): 48 to 63 s each on 16 vCPUs (AMD EPYC).", "RPBE single point on a slab, with a search for lower electronic states, 2 runs (72 to 81 atoms): 37 to 57 s each on 16 vCPUs (AMD EPYC).", "rev-vdW-DF2 force constants of an adsorbate by finite differences in the DFT code, 2 runs (81 atoms): 477 to 621 s each on 16 vCPUs (AMD EPYC)."]}